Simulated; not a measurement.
{"material": "amorphous In₈₂Si₁₈ oxide", "nominal_atomic_percent": {"In": 31.66, "O": 61.39, "Si": 6.95}, "how_its_cells_were_made": "The learned potential PET-MAD-S 1.6 cooled 6 melts of about 101 atoms (starting temperature 3100 to 3500 K) at 73 to 200 K/ps, with its pressure corrected to DFT's, to 45% of their starting temperature, and then to 300 K in a few ps. VASP, in r²SCAN+rVV10 without spin, then relaxed each glass's atoms and volume at 0 K. Springs kept the hot anions from pairing. So fast a quench leaves more disorder than a real glass has, and the composition may really crystallise or unmix.", "cell": "Number 4 of 6. One cell's values scatter about the glass's.", "atoms_in_the_cell": {"In": 32, "O": 62, "Si": 7}, "structure": {"method": "A learned potential's quench, last relaxed in r²SCAN+rVV10 by our DFT code.", "cubic_cell_side_angstrom": 10.968, "positions_angstrom": {"In": [[5.85, 9.67, 7.45], [4.99, 8.2, 10.47], [9.27, 9.0, 6.94], [2.47, 8.56, 3.33], [1.23, 6.24, 6.06], [10.85, 10.52, 4.49], [5.2, 2.02, 4.34], [3.94, 6.64, 8.08], [1.37, 3.77, 8.34], [6.82, 6.4, 5.79], [7.57, 10.53, 1.52], [7.33, 0.64, 9.17], [3.7, 4.61, 5.53], [7.75, 0.62, 5.32], [3.13, 3.27, 0.17], [1.91, 0.9, 2.54], [9.47, 5.88, 7.59], [10.16, 4.78, 0.16], [10.62, 1.47, 10.82], [10.83, 3.29, 5.3], [2.59, 1.09, 5.87], [10.48, 9.01, 1.18], [4.95, 2.68, 8.23], [9.58, 1.9, 2.65], [10.49, 1.23, 7.9], [7.42, 7.44, 2.07], [1.7, 5.37, 2.82], [8.81, 5.05, 3.09], [8.0, 7.68, 9.66], [1.57, 9.21, 7.03], [4.88, 5.51, 2.75], [6.33, 5.07, 10.87]], "O": [[1.04, 2.21, 6.77], [6.95, 9.26, 3.13], [9.31, 0.56, 9.4], [9.2, 5.97, 9.62], [3.18, 10.38, 1.87], [6.16, 6.64, 9.55], [0.01, 4.73, 6.93], [9.17, 2.3, 6.62], [0.52, 8.01, 10.68], [9.62, 8.84, 4.88], [2.06, 7.17, 1.64], [10.92, 7.66, 7.26], [3.13, 7.13, 10.15], [8.15, 5.57, 1.1], [3.33, 6.23, 3.99], [2.69, 7.58, 6.62], [0.38, 1.58, 3.88], [10.77, 10.49, 6.71], [9.5, 6.19, 4.86], [2.74, 10.88, 7.67], [6.52, 1.38, 2.7], [1.93, 10.12, 5.09], [9.11, 3.31, 4.09], [2.69, 5.02, 7.48], [7.84, 10.52, 7.04], [1.52, 2.02, 0.86], [4.04, 2.59, 6.35], [5.47, 9.91, 0.67], [5.46, 0.64, 8.29], [1.54, 4.47, 4.78], [5.72, 10.87, 4.94], [4.45, 8.61, 8.46], [5.16, 5.64, 6.7], [4.73, 3.96, 9.88], [4.54, 1.51, 0.9], [5.56, 6.77, 1.19], [3.28, 4.43, 1.8], [8.04, 7.4, 7.4], [6.79, 2.39, 5.75], [6.09, 3.64, 1.37], [7.14, 2.84, 8.33], [10.75, 4.97, 2.21], [3.4, 10.75, 10.25], [0.93, 0.37, 9.43], [6.22, 8.48, 5.63], [10.76, 3.12, 9.41], [4.44, 8.77, 3.66], [6.95, 6.12, 3.68], [9.69, 0.07, 1.26], [0.8, 7.37, 4.23], [3.24, 1.55, 3.97], [9.44, 2.89, 0.88], [8.94, 0.27, 3.78], [1.24, 5.38, 10.62], [9.62, 7.6, 2.61], [7.96, 4.71, 6.61], [6.98, 9.43, 9.3], [7.06, 1.24, 0.24], [2.87, 2.18, 9.16], [0.78, 9.82, 2.68], [5.14, 4.04, 4.15], [8.32, 8.7, 0.6]], "Si": [[7.76, 3.13, 6.85], [10.13, 7.49, 4.14], [5.76, 9.33, 4.28], [1.73, 6.93, 0.02], [4.15, 10.85, 0.71], [2.5, 0.56, 9.16], [6.1, 2.05, 1.28]]}}, "density": {"method": "The volume that VASP's r²SCAN+rVV10 gave after the learned potential's quench.", "known_error": "It was 4% from the measured density (root mean square) in 45 oxide glasses and dense films.", "g_per_cm3": 6.12}, "thermal_conductivity": {"method": "Calculated by the harmonic theory of Allen and Feldman, in r²SCAN+rVV10 without spin, by our plane-wave PAW DFT code. That relaxed the cell's atoms again at its volume, to 0.003 eV/Å, and found its force constants by perturbation theory, at 500 eV and Γ. They were interpolated to 4×4×4 wavevectors, with the long-ranged forces of the Born charges. A mode's diffusivity sums its couplings to the others by the heat flux, and we gave that sum's delta function a Gaussian's standard deviation of 1.1 meV, which is four spacings of the lower half of the modes. The modes have Bose–Einstein statistics, and the structure is frozen at every temperature. Anharmonicity, the long free paths of sound waves, any electrons' heat and a film's interfaces are left out.", "known_error": "It usually reads low, and it failed its check on films. For about 55 bulk oxide glasses at room temperature, it gave a median 0.8 of the measured value, and 0.65 to 1.1 for eight in ten. About a quarter of those were measured as diffusivities, which we multiplied by our own heat capacities. For 19 oxide and nitride films the median was 0.8 too, but that range was 0.5 to 1.6, and it predicted the changes between one laboratory's films no better than assuming none. In–Zn and In–Ga–Zn oxides read 0.45 to 0.75, and no oxide of Hf or Zr could be checked. Other temperatures are nearly unchecked, and the cold values can be much lower still, as Si₃N₄'s was at 100 K.", "at_300_k_w_per_m_k": 0.671, "along_x_y_and_z_at_300_k_w_per_m_k": [0.642, 0.672, 0.698], "by_temperature_w_per_m_k": {"100 K": 0.399, "150 K": 0.511, "200 K": 0.586, "250 K": 0.636, "300 K": 0.671, "400 K": 0.713, "500 K": 0.736, "600 K": 0.75}}, "dielectric_response": {"method": "Perturbation theory in r²SCAN+rVV10 by our DFT code, on a shifted 2×2×2 mesh, with the ions' part from the harmonic modes at Γ. One soft mode can dominate that part in a cell.", "known_error": "These weren't themselves checked against measurements. In 356 oxide cells both constants were a median 2% above those of a method in VASP, whose static constant erred by about 25% against measured oxides. That one was 1.6 to 1.8 times too high for five of nine films with much La or Zr, and only 0.4 to 0.6 of the four highest measured constants, those of Nb₂O₅, SrTa₂O₆, LaLuO₃ and a bismuth borate.", "electronic_dielectric_constant": 4.04, "static_dielectric_constant": 18.1, "mean_born_charges_e": {"In": 3.23, "O": -2.04, "Si": 3.29}}, "notes_on_the_results": {"remarks": ["1 of the 6 melts showed Bragg peaks at first, and ended amorphous only when cooled again, faster."]}, "run_times": ["r²SCAN+rVV10 relaxation, perturbation theory with a field and Allen–Feldman sums in our DFT code (101 atoms): 607 s on 16 vCPUs (AMD EPYC)."]}